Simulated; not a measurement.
{"property": "how strain changes a point defect's energies", "host": "fcc Au", "formula": "Au", "defect": "Zr on a site of Au", "symbol": "Zr_Au", "method": "Plane-wave PAW DFT in our DFT code, in a supercell of 108 sites with 6×6×6 k-points, Methfessel–Paxton smearing of 0.2 eV and the defect's own symmetry, at 0 K and without vibrations, dispersion or spin–orbit coupling. It started on that site and was rattled and relaxed, and no other site was searched. PBEsol relaxed the atoms to 0.005 eV/Å without strain, and to 0.01 at each strain of the series. r²SCAN and RPBE each moved the atoms again, without strain. Each method has its own lattice and elastic constants, and its cutoff's middle is 390 eV in PBEsol, 450 eV in r²SCAN and 390 eV in RPBE. Each relaxed cell was searched for lower electronic states of that symmetry. A strained one starts from the unstrained structure and magnetic order, so another form may come lower under strain. Dipoles come from the stress less the perfect supercell's, averaged over the defect's own symmetry.", "known_error": "On about 4×4×4 k-points the main method (PBEsol, or RPBE in Fe, Co and Ni) missed 63 measured volumes of solutes and vacancies in elemental metals by just over 25% of their mean size on average, with every clear sign right, which narrowly fails a mark that was set beforehand. It was worst in iron and for both vacancies that were checked, whose contractions came out about twice the measured ones. No compound was checked. The series' departures from straight lines depend on the k-mesh, and are unsure.", "definitions": "Strain and stress are positive in tension. The conventional cell's a lies along x and its b in the plane of x and y, and tensors are listed as xx, yy, zz, yz, xz and xy. The elastic dipole is minus the formation energy's slope in the strain, with the atoms' chemical potentials fixed. The relaxation volume is that energy's slope in the pressure, where 1 Å³ is 6.24 meV/GPa. It's the crystal's change of volume at a fixed number of sites. An atom's listed neighbours are only its nearest, and may leave out bonds that are over about a tenth longer. Under biaxial strain the crystal is a film on the named plane with a free face, and under uniaxial stress a bar along the named direction with free sides, both by linear elasticity.", "notes": [], "host_crystal": {"space_group": "Fm-3m", "a_b_c_Å": {"PBEsol": [4.083, 4.083, 4.083], "r²SCAN": [4.124, 4.124, 4.124], "RPBE": [4.198, 4.198, 4.198]}, "volume_per_atom_Å3": {"PBEsol": 17.01, "r²SCAN": 17.54, "RPBE": 18.5}, "bulk_modulus_GPa": {"PBEsol": 175, "r²SCAN": 154, "RPBE": 121}, "elastic_constants_in_PBEsol_GPa": {"C11": 193, "C12": 166, "C44": 34}}, "structure_in_PBEsol": {"point_group_within_0.04_Å": "m-3m", "in_words": "One Zr has 12 Au at 2.88 Å, and lies on a site of Au, which in the perfect crystal has 12 neighbours at a mean 2.89 Å.", "nearest_atoms_Å": ["Zr 0.00 0.00 0.00", "Au 2.04 2.04 0.00", "Au 2.04 0.00 2.04", "Au 2.04 0.00 -2.04", "Au -2.04 2.04 0.00", "Au -2.04 -2.04 0.00", "Au 0.00 -2.04 -2.04", "Au -2.04 0.00 2.04", "Au 0.00 2.04 2.04", "Au 0.00 -2.04 2.04", "Au 2.04 -2.04 0.00", "Au -2.04 0.00 -2.04", "Au 0.00 2.04 -2.04"]}, "Bader_charges_and_volumes_in_PBEsol": "Zr +1.80 e and 12.5 Å³", "elastic_dipole_eV": {"PBEsol": [3.9, 3.9, 3.9, 0.0, 0.0, 0.0], "r²SCAN": [3.5, 3.5, 3.5, 0.0, 0.0, 0.0], "RPBE": [2.4, 2.4, 2.4, 0.0, 0.0, 0.0]}, "relaxation_volume_Å3": {"PBEsol": 3.6, "r²SCAN": 3.6, "RPBE": 3.2}, "slopes_of_the_formation_energy": {"meV_per_%_of_biaxial_strain": {"(1 1 1)": {"PBEsol": -24, "r²SCAN": -19, "RPBE": -14}}, "meV_per_%_of_strain_under_uniaxial_stress": {"[1 0 0]": {"PBEsol": -3, "r²SCAN": -2, "RPBE": -2}}}, "agreement_of_the_methods": "Each of the defect's volumes and slopes has 3 methods. Of the 2 that aren't close to zero, they agree on every sign, and their range is a median 27% of the largest size. With PBEsol in VASP at 600 eV, on the same lattice, elastic constants and k-points, the relaxation volume of the defect is 3.5 Å³ against 3.6, which differs by 1% of the host's volume per atom. Its dipole's components change by up to 0.1 eV and its principal values by 0.1, of at most 3.9.", "series_in_PBEsol": {"hydrostatic_pressure": {"volume_change_%": [-1.5, 0.0, 1.5], "pressure_GPa": [2.75, 0.0, -2.5], "defect": {"change_in_formation_energy_meV": [60, 0, -57], "mean_distance_from_Zr_to_its_12_nearest_Au_Å": [2.868, 2.881, 2.896]}}, "biaxial_strain_on_(1 1 1)": {"strain_%": [-2.0, -1.0, 0.0, 1.0, 2.0], "stress_GPa": [-4.1, -1.83, 0.0, 1.45, 2.59], "volume_change_per_unit_strain": 0.62, "defect": {"change_in_formation_energy_meV": [2, 0, 0, -45, -84], "mean_distance_from_Zr_to_its_12_nearest_Au_Å": [2.87, 2.876, 2.881, 2.887, 2.892]}}, "uniaxial_stress_along_[1 0 0]": {"strain_%": [-1.0, 0.0, 1.0], "stress_GPa": [-0.35, 0.0, 0.42], "volume_change_per_unit_strain": 0.07, "defect": {"change_in_formation_energy_meV": [-2, 0, -8], "mean_distance_from_Zr_to_its_12_nearest_Au_Å": [2.881, 2.881, 2.882]}}}, "run_times": ["PBEsol relaxation, in our DFT code (108 atoms): 118 s on 32 vCPUs (AMD EPYC 9755).", "PBEsol relaxation and search for lower states of the perfect supercell, in our DFT code (108 atoms): 96 s on 32 vCPUs (Intel Xeon).", "PBEsol relaxation and search for lower states, in our DFT code (108 atoms): 318 s on 32 vCPUs (Intel Xeon).", "PBEsol relaxations and searches for lower states under strain of the perfect supercell, in our DFT code, 3 runs (108 atoms): 174 to 736 s each on 32 vCPUs (AMD EPYC).", "PBEsol relaxations and searches for lower states under strain, in our DFT code, 3 runs (108 atoms): 324 to 3,769 s each on 32 vCPUs (AMD EPYC, Intel Xeon).", "r²SCAN relaxation and search for lower states of the perfect supercell, in our DFT code (108 atoms): 199 s on 32 vCPUs (AMD EPYC).", "r²SCAN relaxation and search for lower states, in our DFT code (108 atoms): 660 s on 32 vCPUs (AMD EPYC).", "RPBE relaxation and search for lower states of the perfect supercell, in our DFT code (108 atoms): 80 s on 32 vCPUs (AMD EPYC).", "RPBE relaxation and search for lower states, in our DFT code (108 atoms): 280 s on 32 vCPUs (Intel Xeon)."]}